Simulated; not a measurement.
{"series": "Substitutes for Zn, and its vacancy, at the 30° Shockley partial (Se core) in ZnSe", "what_changes": "the defect", "about": "These values are gathered from the members' own records, and the series may have further members that aren't given here. A pair of members is compared in the methods that have both. The methods disagree on it if two put it in opposite orders, each by more than any stated margin, and it's otherwise too close to tell if one is within that margin. Signs are counted likewise. A percentage is null where the mean size is within the margin. Agreement between methods doesn't show that they're right.", "quantities": [{"quantity": "the binding energy at the best place found, with the Fermi level at mid-gap unless a note says otherwise, in eV (positive for attraction)", "methods_and_checks": ["Plane-wave PAW DFT, on periodic arrays of dislocations 1 to 4 nm apart. r²SCAN relaxed the structures, and the other methods are single points. This kind of calculation missed its small check against measurements. In Si, r²SCAN binds neutral O 44% and neutral B 90% more strongly than measured, and neutral Au 53% more weakly, though measurements average over sites. A weaker check of sites, mostly against images of nitride alloys, passed with 9 of 10: in eight cases in GaN, AlN and diamond (four from one experiment) r²SCAN puts the solute on the observed side of the core, as its size alone would, and in GaN it picks the dislocation that gathers more Al, but not the one that gathers more Mg. Binding energies in other hosts, and the charge levels, are unchecked."], "members": [{"member": "vacancy", "note": "Its charge is 0 at the core and −2 in the perfect crystal. Its record lists doubts.", "r²SCAN": 0.48, "HSE06": 0.84, "dielectric-dependent r²SCAN hybrid": 0.64}, {"member": "Li", "note": "Its charge is +1 at the core and −1 in the perfect crystal. Its record lists doubts.", "r²SCAN": 0.03}, {"member": "Na", "note": "Its charge is +1 at the core and −1 in the perfect crystal. Its record lists doubts."}, {"member": "Mg", "HSE06": 0.15}, {"member": "Al", "note": "Its charge is +1 at the core and +1 in the perfect crystal. Its record lists doubts."}, {"member": "Fe", "r²SCAN": 0.15}, {"member": "Cu", "note": "Its charge is +1 at the core and −1 in the perfect crystal. Its record lists doubts.", "dielectric-dependent r²SCAN hybrid": -0.08}, {"member": "Ga", "note": "Its charge is +1 at the core and +1 in the perfect crystal. Its record lists doubts."}, {"member": "Ag", "note": "Its charge is +1 at the core and −1 in the perfect crystal. Its record lists doubts.", "dielectric-dependent r²SCAN hybrid": -0.05}, {"member": "Cd", "r²SCAN": 0.22, "HSE06": 0.2, "dielectric-dependent r²SCAN hybrid": 0.22}, {"member": "In", "note": "Its charge is +1 at the core and +1 in the perfect crystal. Its record lists doubts.", "dielectric-dependent r²SCAN hybrid": 0.9}, {"member": "Sn", "note": "Its charge is +2 at the core and +1 in the perfect crystal. Its record lists doubts."}, {"member": "Hg", "r²SCAN": 0.23, "HSE06": 0.2, "dielectric-dependent r²SCAN hybrid": 0.22}]}]}